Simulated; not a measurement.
{"film": "amorphous In–Ga–Zn oxide (In:Ga:Zn = 5:1:3)", "defect": "an oxygen vacancy", "method": "Plane-wave PAW DFT in VASP 6.6.1, with the potentials In_d, Ga_d_GW, Zn, O and H, at 450 eV, in a periodic amorphous cell of about 72 metal atoms, made self-consistent at the one k-point (¼, ¼, ¼). Each run begins with a rough one in PBEsol, which in a charged cell gives a BRMIX warning, as it starts from neutral atoms. Every run is a single point at a structure that r²SCAN relaxed in our DFT code, in a cell that a learned potential had quenched. A defect's structure is a minimum from a search about one site. It needn't be the lowest there, nor its charge the stable one. The cell has one defect for about 100 O, and a uniform background cancels any charge. Its O are matched to the perfect film's by the least movement, which also names any vacant site, and a distance from the defect is from the nearest of that site and its H. r²SCAN and LAK are meta-GGAs, and HSE06 is a screened hybrid. A quadrupole coupling, as NMR sees it, is C_Q = eQV_zz/h, where V_zz is the largest principal value in size of the electric field gradient at the nucleus, with the atoms at rest and no spin. η is that tensor's asymmetry, from 0 to 1, and near 1 the sign of C_Q means little. Q is 2.85783 for ²H, −25.58 for ¹⁷O, 772 for ¹¹⁵In, 107 for ⁷¹Ga and 122 for ⁶⁷Zn, in mb (Pyykkö, Mol. Phys. 116, 1328, 2018), the last good to 8%. The cores are frozen, so their polarisation is left out. The atoms described are any H, any hydroxyl's O, the nearest metal to any H on metal and, where electrons are trapped, the nearby metal or pair of metals whose spheres gain most s electrons in r²SCAN. Beside an H, those must also match the metals that hold the electrons in our DFT code. If that leaves no O or no metal, the most changed one is added, which is that within 4 Å whose 1s level the defect moves most, up or down. In, Ga and Zn count as bonded to O within 2.65, 2.35 and 2.5 Å, and to H within 2.45, 2.2 and 2.25, and H to O within 1.3.", "film's_making": "The film is modelled by 6 cubic, periodic and stoichiometric cells of 168 atoms, with no surface and no hydrogen of their own. A learned potential cooled each from a melt, at 10 K/ps from 1,900 to 700 K, at no pressure. 2 more of this film's cells were dropped for beginning to crystallise. r²SCAN relaxed the cells to zero pressure, though a cube keeps a shear stress of about 1 GPa, and aged them: it put a vacancy (neutral, and +2) or a proton at each O, or a hydride beside each metal atom, relaxed, undid that and relaxed again, and kept any form that was over 0.04 eV lower with no O–O or metal–metal bond. A wider search can still find lower ones. A sputtered or ALD film isn't made so, and its structure may differ.", "known_errors": "Against PySCF's r²SCAN with all electrons in 11 small molecules, the gradients at In, Ga and Zn were on average 10 to 12% too small with the usual potentials, and 2 to 4% with semicore ones, which free the next s and p shells. With either they were about 4% too small at O, and 3% too large at H. In four cells of amorphous InGaZnO₄, semicore potentials raised In's by 10%, Ga's by 9% and Zn's by 4%. No value here is corrected for that. In five defects' cells with the usual potentials, a cutoff of 600 eV or four k-points moved an element's in r²SCAN by under 1% on average. No larger cell was tried, and no second code has repeated a film.", "lab_check": "Against seven measured couplings of Zn, Ga and O in crystalline oxides and hydroxides, r²SCAN's median miss was 20%, which misses our bar of 15%, LAK's 20% and HSE06's 18%. r²SCAN's were 20 to 26% too small at three Ga, 43% at the one Zn, and up to 17% too large at three O. With semicore potentials, which we tried afterwards, its median miss was 18%. We found none at In or H, or in a film.", "series": "Quadrupole couplings: oxygen vacancies in amorphous In–Ga–Zn oxide (In:Ga:Zn = 5:1:3)", "cell": {"name": "cell 6, site 78", "atoms_with_no_defect": "In40 Ga8 Zn24 O96", "side_Å": 12.89, "film's_density_g/cm³": 6.31}, "charge": "+2", "metals_about_the_vacant_site_in_the_perfect_film": "In2Zn2", "atoms_within_4_Å_of_the_defect_or_described_below,_by_their_numbers_in_this_cell,_xyz_in_Å": "the vacant site: 0.00 0.00 0.00; O 150: 0.67 -1.26 1.19; In 31: -0.29 0.90 1.85; O 117: 0.86 1.39 -1.49; Zn 61: 1.31 -0.48 -1.92; In 11: -0.27 -2.50 -0.21; O 97: -1.74 -1.53 -1.26; Zn 54: 2.23 1.60 -0.03; O 115: -2.32 0.37 1.50; O 160: 1.85 1.01 1.84; O 83: 2.78 -0.23 -0.57; Zn 51: -0.79 2.47 -1.20; Zn 67: 2.57 -0.75 1.32; O 151: -0.58 2.84 0.72; O 165: 1.28 -2.36 -1.92; In 34: -3.29 -0.26 -0.32; O 132: -2.54 1.59 -1.49; O 99: -0.64 -0.60 3.60; In 7: 0.41 -2.36 3.04; O 143: -0.92 -3.37 1.73", "about_this_form": ["A wider search in r²SCAN has since found a lower form at this site and charge.", "The film doesn't go back once this defect is undone, so its changes include a lasting rearrangement."], "nuclei": [{"nucleus": "¹⁷O of atom 165", "is": "the most changed O within 4 Å", "neighbours_(and_how_many_O_each_metal_has)": "Zn at 1.89 Å (4 O), Zn at 2.01 Å (4 O), Zn at 2.02 Å (4 O), In at 2.31 Å (5 O)", "from_the_defect_Å": 3.3, "in_the_perfect_film": "Zn at 1.90 Å (4 O), Zn at 1.94 Å (4 O), Zn at 1.95 Å (4 O), In at 2.64 Å (6 O)", "moved_from_there_Å": 0.35, "in_the_perfect_film_in_r²SCAN": {"C_Q_MHz": 5.45, "η": 0.47}, "C_Q_MHz": {"r²SCAN": 4.26, "LAK": 3.97, "HSE06": 4.45}, "η": {"r²SCAN": 0.64, "LAK": 0.7, "HSE06": 0.63}}, {"nucleus": "¹¹⁵In of atom 31", "is": "the most changed metal within 4 Å", "neighbours": "O at 2.14, 2.14, 2.14, 2.26, 2.33 and 2.45 Å; nearest metal Zn at 3.06 Å", "from_the_defect_Å": 2.08, "in_the_perfect_film": "O at 2.09, 2.10, 2.20, 2.23, 2.30 and 2.35 Å; nearest metal Zn at 2.91 Å", "moved_from_there_Å": 0.01, "in_the_perfect_film_in_r²SCAN": {"C_Q_MHz": -241, "η": 0.67}, "C_Q_MHz": {"r²SCAN": -223, "LAK": -221, "HSE06": -236}, "η": {"r²SCAN": 0.61, "LAK": 0.61, "HSE06": 0.61}}], "other_atoms_within_4_Å": {"columns": "the atom (and its neighbours), its distance from the defect in Å, C_Q in MHz in the perfect film in r²SCAN, the same here in r²SCAN, LAK and HSE06, and η here in r²SCAN", "rows": ["O 150 (In3Zn) 1.85 -2.40 2.62 2.61 2.65 0.80", "O 117 (InZn3, was InZn2) 2.21 4.10 -1.44 -1.44 -1.57 0.57", "Zn 61 (4 O) 2.37 27.3 28.7 29.1 29.3 0.84", "In 11 (5 O, was 6 O) 2.52 234 206 205 216 0.54", "O 97 (In3) 2.64 3.60 4.59 4.30 4.78 0.19", "Zn 54 (4 O) 2.75 19.6 29.3 29.8 29.6 0.71", "O 115 (In3Zn) 2.79 -2.33 2.43 2.22 2.62 0.93", "O 160 (In2Zn2) 2.80 2.18 2.31 2.19 2.47 0.83", "O 83 (GaZn3) 2.84 1.61 -1.25 -1.19 -1.35 0.32", "Zn 51 (4 O) 2.86 20.2 15.4 15.8 15.8 0.23", "Zn 67 (4 O) 2.98 -16.0 -18.8 -19.0 -19.7 0.42", "O 151 (In3Zn) 2.99 2.97 -1.85 -1.78 -1.96 0.51", "In 34 (6 O) 3.31 -171 -170 -167 -180 0.87", "O 132 (In3Zn) 3.35 -1.65 -1.84 -1.68 -1.97 0.79", "O 99 (In2Zn2) 3.70 2.65 1.58 1.46 1.68 0.22", "In 7 (5 O, was 6 O) 3.87 -159 194 192 204 0.28", "O 143 (In4, was In3Zn) 3.90 2.29 2.88 2.65 3.11 0.65"]}, "run_times": ["r²SCAN ground state, with core levels and field gradients, in VASP, 2 runs (167 to 168 atoms): 617 to 766 s each on 16 vCPUs (AMD EPYC).", "LAK ground state, with core levels and field gradients, in VASP (167 atoms): 776 s on 16 vCPUs (AMD EPYC).", "HSE06 ground state, with core levels and field gradients, in VASP (167 atoms): 2,622 s on 16 vCPUs (Intel Xeon)."]}